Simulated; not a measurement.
{"formula": "C5H7NO5S", "space_group": "P2_1/c", "property": "orbital make-up of the electronic states", "method": {"name": "r²SCAN+rVV10, with Löwdin's projections of the states", "program": "our DFT code", "known_error": "In our tests on 61 crystals, our DFT code and VASP agreed within 0.05 eV on a centre and 1 point on a share nine times in ten, but another choice of orbitals often changes a share by 10 to 60% of itself, and typically moves a centre by 0.1 eV, or by 0.3 for an early metal's d and 0.7 for a metal's p."}, "notes": ["Our DFT code projects the states on free atoms' orbitals, made orthogonal by Löwdin's method, and our own script averages over energy, so counts and shares are approximate.", "A shell's centre is the mean energy of the middle 80% of its filled states, over all its element's atoms, and its marks are the means around their 10% and 90% points. Its count includes its share of the bonds, so a formally empty shell has one too.", "Energies are from the valence-band top, and states are counted down to −12 eV. A shell may have gaps between its marks, so its centre is a mean and needn't be a level. Weight in a distant band can pull a mark far out, and the centre too.", "The shares of the highest filled and the lowest empty state are means over any states that are degenerate with them. Those within 0.3 eV can differ, since a flatter band nearby can outweigh that state.", "The rest of the states lies in shells that aren't named, such as most elements' outer s, or in no orbital, as between the atoms.", "The remaining notes are on the crystal's structure and ground state.", "In a crystal of molecules, the gap in r²SCAN+rVV10 was typically 35 to 45% narrower than by G₀W₀ in our tests."], "caution": "Some of these results are doubtful; see the notes after them.", "values": {"filled_shells": {"C 2p": {"electrons_per_atom": 2.7, "centre_eV": -4.84, "lower_mark_eV": -8.9, "upper_mark_eV": -2.1}, "H 1s": {"electrons_per_atom": 0.7, "centre_eV": -5.04, "lower_mark_eV": -9.8, "upper_mark_eV": -2.2}, "O 2p": {"electrons_per_atom": 4.6, "centre_eV": -3.49, "lower_mark_eV": -7.3, "upper_mark_eV": -0.7}, "N 2p": {"electrons_per_atom": 3.3, "centre_eV": -6.06, "lower_mark_eV": -11.3, "upper_mark_eV": -0.6}, "S 3p": {"electrons_per_atom": 1.4, "centre_eV": -6.75, "lower_mark_eV": -10.0, "upper_mark_eV": -3.9}}, "shares_within_0.3_eV_of_the_valence_band_top_percent": {"O 2p": 73, "C 2p": 13, "N 2p": 9, "H 1s": 2, "the rest": 3}, "shares_within_0.3_eV_of_the_conduction_band_bottom_percent": {"C 2p": 57, "O 2p": 31, "H 1s": 7, "N 2p": 1, "the rest": 4}, "shares_of_the_highest_filled_state_percent": {"O 2p": 71, "C 2p": 14, "N 2p": 11, "H 1s": 2, "the rest": 3}, "shares_of_the_lowest_empty_state_percent": {"C 2p": 57, "O 2p": 31, "H 1s": 7, "N 2p": 1, "the rest": 4}}, "structure": {"cell": {"a": 8.031, "b": 5.339, "c": 17.304, "beta": 95.26}, "sites": [["C", "4e", 0.1548, 0.0516, 0.2392], ["C", "4e", 0.2304, 0.0331, 0.3217], ["C", "4e", 0.2417, 0.2168, 0.052], ["C", "4e", 0.313, 0.7253, 0.8281], ["C", "4e", 0.3183, 0.6833, 0.2464], ["H", "4e", 0.1085, 0.2498, 0.0386], ["H", "4e", 0.1331, 0.0596, 0.3608], ["H", "4e", 0.2354, 0.6419, 0.3566], ["H", "4e", 0.286, 0.2017, 0.608], ["H", "4e", 0.3145, 0.2131, 0.5063], ["H", "4e", 0.3229, 0.1828, 0.3309], ["H", "4e", 0.4372, 0.7262, 0.8585], ["O", "4e", 0.0552, 0.1972, 0.2084], ["O", "4e", 0.1642, 0.704, 0.6252], ["O", "4e", 0.1865, 0.7275, 0.4894], ["O", "4e", 0.378, 0.4943, 0.2224], ["O", "4e", 0.4478, 0.6624, 0.5759], ["N", "4e", 0.2295, 0.6402, 0.6993], ["S", "4e", 0.2753, 0.6071, 0.5546]], "relaxed_in": "r²SCAN+rVV10", "starting_structure": "a measured one from the Crystallography Open Database"}, "ground_state": {"method": "r²SCAN+rVV10", "program": "our DFT code", "energy_above_hull_meV_per_atom": 295, "magnetic_order": "none"}, "notes_on_the_results": {"notes": ["What a shell has below the lowest energy that is counted, as in the 2s bands of N, O and F, is left out, so its count can be short. That limit may run through a band here, so the marks and centres of N 2p and S 3p may depend on it.", "The remaining notes are on the crystal's structure and ground state.", "Another structure of this formula, in space group P2_1/c too, made of separate C₅H₆ON and HSO₄ groups, lies 139 meV per atom below the crystal."]}, "run_times": {"this_property": ["Our DFT code, r²SCAN+rVV10 single point with density of states (76 atoms, 60 k-points, 308-point k-mesh for the density of states): 3.4 min on 16 vCPUs (Intel Xeon)."]}}